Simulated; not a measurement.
{"series": "CH2C*, on the clean faces of conductors", "what_changes": "the face", "about": "These values are gathered from the members' own records, and the series may have further members that aren't given here. A pair of members is compared in the methods that have both. The methods disagree on it if two put it in opposite orders, each by more than any stated margin, and it's otherwise too close to tell if one is within that margin. Signs are counted likewise. A percentage is null where the mean size is within the margin. Agreement between methods doesn't show that they're right.", "quantities": [{"quantity": "the energy of 2 CH4(g) → CH2C* + 3 H2(g), in eV", "methods_and_checks": ["Plane-wave PAW DFT. rev-vdW-DF2 made the structures and vibrations, from starts that learned potentials proposed, and r²SCAN+rVV10, optB88-vdW and RPBE are single points on those structures. optB88-vdW is close kin to rev-vdW-DF2, so their agreement shows little, and RPBE has no dispersion, so it binds large fragments too weakly. A star marks what is adsorbed. Each fragment is alone in its cell on a clean face, where a film that grows is crowded and rough. Energies are electronic, with no zero-point energy unless they say so. Against 9 binding energies of H, O and small molecules on Ru, Rh and Ir, derived from measurements, the mean absolute error was 0.33 eV (29% of the mean size) in rev-vdW-DF2, 0.49 (43%) in r²SCAN+rVV10, 0.33 (29%) in optB88-vdW and 0.29 (25%) in RPBE. In rev-vdW-DF2, all of them were too strong. RPBE's error is mostly that of NH₃ and two alkanes, which it binds too weakly or not at all. In rev-vdW-DF2, 7 differences between them of over 0.2 eV (0.61 on average) were 25% off, and 100% had the right sign. So rev-vdW-DF2 missed our pass mark (0.2 eV and 25%, with differences under 50% off and 85% right in sign). Trends between faces are barely tested. No measured case had a halogen, a precursor or a large ligand, or was on Mo or a compound."], "members": [{"member": "Al₃Sc(111)", "rev-vdW-DF2": 2.33, "r²SCAN+rVV10": 2.6, "optB88-vdW": 2.23, "RPBE": 2.95}, {"member": "Al₃Ta(110)", "rev-vdW-DF2": 2.52, "r²SCAN+rVV10": 2.84, "optB88-vdW": 2.46, "RPBE": 3.22}, {"member": "Al₃Ti(110)", "rev-vdW-DF2": 2.3, "r²SCAN+rVV10": 2.61, "optB88-vdW": 2.23, "RPBE": 3.01}, {"member": "C49-TiSi₂(021)", "rev-vdW-DF2": 2.17, "r²SCAN+rVV10": 2.38, "optB88-vdW": 2.17, "RPBE": 2.81}, {"member": "C54-TiSi₂(111)", "rev-vdW-DF2": 2.33, "r²SCAN+rVV10": 2.65, "optB88-vdW": 2.32, "RPBE": 3.02}, {"member": "C54-TiSi₂(131)", "rev-vdW-DF2": 1.7, "r²SCAN+rVV10": 1.94, "optB88-vdW": 1.68, "RPBE": 2.38}, {"member": "Co(0001)", "rev-vdW-DF2": 2.02, "r²SCAN+rVV10": 2.52, "optB88-vdW": 2.05, "RPBE": 2.82}, {"member": "CoAl(110)", "rev-vdW-DF2": 1.71, "r²SCAN+rVV10": 1.79, "optB88-vdW": 1.78, "RPBE": 2.39}, {"member": "CoSi(100)", "rev-vdW-DF2": 2.39, "r²SCAN+rVV10": 2.59, "optB88-vdW": 2.41, "RPBE": 3.13}, {"member": "CoSi₂(110)", "rev-vdW-DF2": 2.45, "r²SCAN+rVV10": 2.71, "optB88-vdW": 2.33, "RPBE": 3.06}, {"member": "CoSi₂(111)", "rev-vdW-DF2": 2.79, "r²SCAN+rVV10": 3.03, "optB88-vdW": 2.76, "RPBE": 3.32}, {"member": "CsCl-type RuSi(110)", "rev-vdW-DF2": 2.17, "r²SCAN+rVV10": 2.41, "optB88-vdW": 2.19, "RPBE": 2.97}, {"member": "Cu(111)", "rev-vdW-DF2": 3.33, "r²SCAN+rVV10": 3.45, "optB88-vdW": 3.32, "RPBE": 3.96}, {"member": "D0₂₃-ZrAl₃(110)", "rev-vdW-DF2": 2.23, "r²SCAN+rVV10": 2.55, "optB88-vdW": 2.17, "RPBE": 2.92}, {"member": "HfN(100)", "rev-vdW-DF2": 3.04, "r²SCAN+rVV10": 3.01, "optB88-vdW": 2.88, "RPBE": 3.6}, {"member": "HfSi(210)", "rev-vdW-DF2": 2.07, "r²SCAN+rVV10": 2.34, "optB88-vdW": 2.04, "RPBE": 2.77}, {"member": "Ir(100)", "rev-vdW-DF2": 1.34, "r²SCAN+rVV10": 1.42, "optB88-vdW": 1.44, "RPBE": 2.07}, {"member": "Ir(111)", "rev-vdW-DF2": 1.35, "r²SCAN+rVV10": 1.41, "optB88-vdW": 1.43, "RPBE": 2.09}, {"member": "Ir(211)", "rev-vdW-DF2": 1.34, "r²SCAN+rVV10": 1.42, "optB88-vdW": 1.41, "RPBE": 1.98}, {"member": "IrAl(110)", "rev-vdW-DF2": 2.31, "r²SCAN+rVV10": 2.52, "optB88-vdW": 2.34, "RPBE": 2.93}, {"member": "IrSi(011)", "rev-vdW-DF2": 2.48, "r²SCAN+rVV10": 2.74, "optB88-vdW": 2.5, "RPBE": 3.06}, {"member": "MnP-type RhSi(011)", "rev-vdW-DF2": 2.8, "r²SCAN+rVV10": 3.0, "optB88-vdW": 2.83, "RPBE": 3.38}, {"member": "Mo(110)", "note": "In DFT 1 of its 5 starts didn't stay whole, and the lowest of those became CHC* + H*, so this minimum may be a high and short-lived one, whose energy is no guide to how strongly the face binds it.", "rev-vdW-DF2": 1.28, "r²SCAN+rVV10": 1.41, "optB88-vdW": 1.34, "RPBE": 2.01}, {"member": "Mo(111)", "rev-vdW-DF2": 1.37, "r²SCAN+rVV10": 1.56, "optB88-vdW": 1.43, "RPBE": 2.09}, {"member": "Mo(321)", "rev-vdW-DF2": 1.07, "r²SCAN+rVV10": 1.17, "optB88-vdW": 1.18, "RPBE": 1.94}, {"member": "Mo₃Si(110)", "rev-vdW-DF2": 2.15, "r²SCAN+rVV10": 2.5, "optB88-vdW": 2.15, "RPBE": 2.82}, {"member": "Mo₅Si₃(110)", "rev-vdW-DF2": 1.94, "r²SCAN+rVV10": 2.13, "optB88-vdW": 1.94, "RPBE": 2.55}, {"member": "NbSi₂(10-12)", "rev-vdW-DF2": 1.81, "r²SCAN+rVV10": 2.09, "optB88-vdW": 1.83, "RPBE": 2.59}, {"member": "Ni(111)", "rev-vdW-DF2": 2.02, "r²SCAN+rVV10": 2.31, "optB88-vdW": 2.04, "RPBE": 2.77}, {"member": "NiAl(100)", "rev-vdW-DF2": 1.94, "r²SCAN+rVV10": 2.12, "optB88-vdW": 1.88, "RPBE": 2.59}, {"member": "NiAl(110)", "rev-vdW-DF2": 2.65, "r²SCAN+rVV10": 2.82, "optB88-vdW": 2.67, "RPBE": 3.32}, {"member": "NiSi(010)", "rev-vdW-DF2": 1.72, "r²SCAN+rVV10": 1.81, "optB88-vdW": 1.71, "RPBE": 2.38}, {"member": "NiSi(111)", "rev-vdW-DF2": 1.88, "r²SCAN+rVV10": 1.94, "optB88-vdW": 1.9, "RPBE": 2.58}, {"member": "NiSi₂(111)", "rev-vdW-DF2": 2.79, "r²SCAN+rVV10": 3.12, "optB88-vdW": 2.74, "RPBE": 3.37}, {"member": "Ni₂Al₃(10-11)", "rev-vdW-DF2": 1.67, "r²SCAN+rVV10": 1.81, "optB88-vdW": 1.59, "RPBE": 2.23}, {"member": "Pt(111)", "rev-vdW-DF2": 1.59, "r²SCAN+rVV10": 1.58, "optB88-vdW": 1.68, "RPBE": 2.38}, {"member": "PtSi(011)", "note": "It moves an atom of the slab by 1.03 Å, so it doesn't simply lie on the face as that was cut.", "rev-vdW-DF2": 3.06, "r²SCAN+rVV10": 3.24, "optB88-vdW": 2.97, "RPBE": 3.42}, {"member": "Rh(100)", "rev-vdW-DF2": 1.41, "r²SCAN+rVV10": 1.49, "optB88-vdW": 1.5, "RPBE": 2.18}, {"member": "Rh(111)", "rev-vdW-DF2": 1.59, "r²SCAN+rVV10": 1.69, "optB88-vdW": 1.65, "RPBE": 2.34}, {"member": "Rh(211)", "rev-vdW-DF2": 1.44, "r²SCAN+rVV10": 1.5, "optB88-vdW": 1.54, "RPBE": 2.3}, {"member": "RhAl(110)", "rev-vdW-DF2": 2.64, "r²SCAN+rVV10": 2.91, "optB88-vdW": 2.64, "RPBE": 3.36}, {"member": "Ru(0001)", "rev-vdW-DF2": 1.32, "r²SCAN+rVV10": 1.44, "optB88-vdW": 1.38, "RPBE": 2.06}, {"member": "Ru(10-11)", "rev-vdW-DF2": 1.14, "r²SCAN+rVV10": 1.26, "optB88-vdW": 1.25, "RPBE": 1.93}, {"member": "Ru(10-15)", "rev-vdW-DF2": 1.14, "r²SCAN+rVV10": 1.25, "optB88-vdW": 1.27, "RPBE": 2.02}, {"member": "ScSi(010)", "rev-vdW-DF2": 2.44, "r²SCAN+rVV10": 2.69, "optB88-vdW": 2.36, "RPBE": 3.09}, {"member": "TaSi₂(10-12)", "rev-vdW-DF2": 1.79, "r²SCAN+rVV10": 2.04, "optB88-vdW": 1.81, "RPBE": 2.58}, {"member": "TiN(100)", "rev-vdW-DF2": 3.25, "r²SCAN+rVV10": 3.5, "optB88-vdW": 3.23, "RPBE": 3.97}, {"member": "TiSi(210)", "rev-vdW-DF2": 2.22, "r²SCAN+rVV10": 2.52, "optB88-vdW": 2.19, "RPBE": 2.93}, {"member": "Ti₅Si₃(0001)", "note": "It has no spin in r²SCAN+rVV10, which would make the slab a stronger magnet. Its energy includes rev-vdW-DF2's change with spin less the clean slab's, of -0.01 eV. It had the program's warning on its electronic state: changed order, unconfirmed state. It has an atom of C sunk below the slab's outer ones, and lies 0.22 eV in rev-vdW-DF2 under its lowest pose without that. Sites under a face weren't sought, so another face's or fragment's may have been missed.", "rev-vdW-DF2": 1.05, "r²SCAN+rVV10": 1.3, "optB88-vdW": 1.2, "RPBE": 2.45}, {"member": "W(110)", "rev-vdW-DF2": 1.09, "r²SCAN+rVV10": 1.11, "optB88-vdW": 1.18, "RPBE": 1.8}, {"member": "ZrSi₂(021)", "rev-vdW-DF2": 2.18, "r²SCAN+rVV10": 2.5, "optB88-vdW": 2.16, "RPBE": 2.92}, {"member": "hexagonal MoSi₂(10-11)", "rev-vdW-DF2": 1.91, "r²SCAN+rVV10": 2.15, "optB88-vdW": 1.9, "RPBE": 2.62}, {"member": "tetragonal MoSi₂(110)", "rev-vdW-DF2": 1.5, "r²SCAN+rVV10": 1.71, "optB88-vdW": 1.5, "RPBE": 2.2}, {"member": "tetragonal MoSi₂(112)", "note": "It moves distant atoms of the slab by up to 0.45 Å, so its energy may include a change of the face itself.", "rev-vdW-DF2": 2.03, "r²SCAN+rVV10": 2.25, "optB88-vdW": 2.02, "RPBE": 2.75}, {"member": "tetragonal WSi₂(112)", "note": "It moves distant atoms of the slab by up to 0.43 Å, so its energy may include a change of the face itself.", "rev-vdW-DF2": 2.06, "r²SCAN+rVV10": 2.27, "optB88-vdW": 2.07, "RPBE": 2.8}, {"member": "β-Mo₂N(001)", "rev-vdW-DF2": 1.2, "r²SCAN+rVV10": 1.4, "optB88-vdW": 1.26, "RPBE": 1.98}, {"member": "γ-TiAl(110)", "rev-vdW-DF2": 2.02, "r²SCAN+rVV10": 2.27, "optB88-vdW": 1.98, "RPBE": 2.71}, {"member": "δ-Ni₂Si(100)", "rev-vdW-DF2": 2.35, "r²SCAN+rVV10": 2.48, "optB88-vdW": 2.43, "RPBE": 3.04}, {"member": "ε-TaN(10-11)", "rev-vdW-DF2": 1.38, "r²SCAN+rVV10": 1.58, "optB88-vdW": 1.31, "RPBE": 1.97}, {"member": "η₂-CuAl(001)", "rev-vdW-DF2": 2.84, "r²SCAN+rVV10": 3.31, "optB88-vdW": 2.65, "RPBE": 3.27}, {"member": "θ-CuAl₂(001)", "rev-vdW-DF2": 2.31, "r²SCAN+rVV10": 2.5, "optB88-vdW": 2.21, "RPBE": 2.81}, {"member": "θ-CuAl₂(101)", "note": "It moves an atom of the slab by 0.76 Å, so it doesn't simply lie on the face as that was cut.", "rev-vdW-DF2": 2.82, "r²SCAN+rVV10": 3.11, "optB88-vdW": 2.73, "RPBE": 3.38}], "agreement": {"margin": 0.05, "all methods but RPBE": {"on_each_member's_sign": {"agree": 62, "disagree": 0}, "on_each_pair's_order": {"agree": 1699, "disagree": 36, "too_close_to_tell": 156}}, "all methods": {"on_each_member's_sign": {"agree": 62, "disagree": 0}, "on_each_pair's_order": {"agree": 1636, "disagree": 65, "too_close_to_tell": 190}}, "r²SCAN+rVV10 against rev-vdW-DF2": {"on_each_member's_sign": {"agree": 62, "disagree": 0}, "on_each_pair's_order": {"agree": 1736, "disagree": 13, "too_close_to_tell": 142}, "mean_difference": 0.202, "mean_absolute_difference_as_percent_of_the_mean_size": 10.1, "mean_absolute_difference_in_changes_between_members_as_percent_of_their_mean_size": 17.3}, "optB88-vdW against rev-vdW-DF2": {"on_each_member's_sign": {"agree": 62, "disagree": 0}, "on_each_pair's_order": {"agree": 1750, "disagree": 6, "too_close_to_tell": 135}, "mean_difference": 0.00339, "mean_absolute_difference_as_percent_of_the_mean_size": 2.8, "mean_absolute_difference_in_changes_between_members_as_percent_of_their_mean_size": 11.9}, "RPBE against rev-vdW-DF2": {"on_each_member's_sign": {"agree": 62, "disagree": 0}, "on_each_pair's_order": {"agree": 1683, "disagree": 31, "too_close_to_tell": 177}, "mean_difference": 0.695, "mean_absolute_difference_as_percent_of_the_mean_size": 34.4, "mean_absolute_difference_in_changes_between_members_as_percent_of_their_mean_size": 18.7}}}]}